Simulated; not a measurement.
{"formula": "TaSi2", "space_group": "P6_422", "property": "relaxed structure and ground state", "method": {"name": "r²SCAN", "program": "ABINIT 10.8.3", "in_general": "The crystal is relaxed with density functional theory in ABINIT, a plane-wave PAW code, using r²SCAN, a meta-GGA functional, with spin. DFT starts from a learned potential's guess (PET-MAD or PET-OMat) where that lies near the starting structure, and from the starting structure too where the guess goes far. A few collinear magnetic orders are tried wherever a moment survives, and the relaxation keeps the starting symmetry unless such an order lowers it. All this is at 0 K, for perfectly ordered crystals, without zero-point energy, spin–orbit coupling, a Hubbard U or long-range dispersion forces. ABINIT's PAW files are the JTH set, which was made with PBE."}, "structure": {"cell": {"a": 4.781, "c": 6.556}, "sites": [["Ta", "3c", 0.5, 0, 0], ["Si", "6i", 0.1583, 0.3166, 0]], "relaxed_in": "r²SCAN", "starting_structure": "a measured one from the Crystallography Open Database", "before_relaxation": {"space_group": "P6_422", "cell": {"a": 4.784, "c": 6.57}, "sites": [["Ta", "3c", 0.5, 0, 0], ["Si", "6i", 0.159, 0.318, 0]]}}, "values": {"volume_Å3_per_atom": 14.42, "density_g_per_cm3": 9.1, "formation_energy_eV_per_atom": -0.452, "band_gap_eV": 0.0, "magnetic_order": "none"}, "measured": ["Measured at an unlisted temperature: a = 4.784 Å and c = 6.570 Å (Materials Research Society Symposia Proceedings 646 N4.3.1, 2001; COD 1532207). The relaxed volume is 0.3% smaller. In the measured cell, the relaxed fractional coordinates put every atom within 0.01 Å of its measured place."], "notes_on_the_results": {"notes": ["Relaxed TaSi₂: space group P6_422, 9 atoms in the primitive cell, 14.42 Å³ per atom, 9.10 g/cm³", "Neighbours: Ta has 10 Si (4 at 2.60, 4 at 2.73 and 2 at 2.83 Å) and 4 Ta at 3.24 Å. Si has 5 Si (2 at 2.55, 1 at 2.62 and 2 at 2.83 Å) and 5 Ta (2 at 2.60, 2 at 2.73 and 1 at 2.83 Å).", "Formation energy: −0.452 eV per atom, from bcc Ta (space group Im-3m) and Si (space group Fd-3m).", "Magnetism: no moments. No lower state came from starting with parallel spins.", "Band gap (r²SCAN): none, so it is a metal. The density of states at the Fermi level, averaged over about 0.1 eV, is 0.32 per eV per atom."]}, "run_times": {"this_calculation": ["ABINIT, r²SCAN single point, 4 runs (9 atoms): from 46 s (245 k-points, light settings) to 2.4 min (245 k-points, spin-polarised, light settings) on 16 vCPUs, summing to 5.8 min.", "The learned potential PET-OMat, finite-difference Hessian to precondition DFT's relaxation (9 atoms): 13 s on 4 vCPUs (AMD EPYC).", "ABINIT, r²SCAN relaxation (9 atoms, 245 k-points, 3 steps): 2.8 min on 16 vCPUs (AMD EPYC).", "ABINIT, r²SCAN single point with band energies (9 atoms, 384 k-points, bands at 100 k-points): 3.2 min on 16 vCPUs (AMD EPYC).", "Together these used 3.2 vCPU-hours."]}}